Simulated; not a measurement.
{"formula": "KLiTlBr3", "space_group": "P2_1/m", "property": "effective masses", "method": {"name": "r²SCAN+rVV10 without spin–orbit coupling or phonons, as the bare bands' conductivity masses, averaged over each edge's carriers at 300 K", "program": "The DFT code and BoltzTraP2 26.3.1"}, "notes": ["A carrier's mass is the harmonic mean over directions.", "The distance to the next band is the least at one k-point, among the states within 0.1 eV of the edge.", "Spin–orbit coupling on its heavy atoms can change the masses markedly.", "Values are capped at 50 mₑ. A heavier mass is only rough, and the interpolation's noise can make it far too light.", "Coordinates of k are in the reciprocal axes of the conventional cell.", "The remaining notes are on the crystal's structure and ground state.", "Without spin–orbit coupling, the gap in r²SCAN+rVV10 of a halide of Tl or Pb is typically about 10% too narrow.", "With spin–orbit coupling a gap in r²SCAN+rVV10 is usually too narrow, so it needn't be nearer the real one than the gap without."], "caution": "Some of these results are doubtful; see the notes after them.", "values": {"electron_mass_mₑ": 1.0, "electron_masses_by_direction_mₑ": {"at 4° from the normal to the ab plane": 0.57, "along b": 1.0, "at 4° from a": 5.4}, "electron_density_of_states_mass_mₑ": 1.4, "effective_density_of_conduction_states_at_300_K_per_cm3": 4.2e+19, "conduction_bottom_at": "zone-boundary point k = (0.5, 0, −0.5)", "distance_to_the_next_conduction_band_eV": 0.57, "hole_mass_mₑ": 9.0, "hole_masses_by_direction_mₑ": {"along b": 4.7, "at 5° from [101]": 9.4, "at 6° from [10−1]": "over 50"}, "hole_density_of_states_mass_mₑ": 11, "effective_density_of_valence_states_at_300_K_per_cm3": 9.4e+20, "valence_top_at": "near k = (0.5, 0.14, −0.5)", "distance_to_the_next_valence_band_eV": 0.1}, "structure": {"cell": {"a": 9.802, "b": 4.296, "c": 9.677, "beta": 94.33}, "sites": [["K", "2e", 0.1458, 0.25, 0.1869], ["Li", "2e", 0.0923, 0.25, 0.5918], ["Tl", "2e", 0.6254, 0.25, 0.1865], ["Br", "2e", 0.1128, 0.25, 0.846], ["Br", "2e", 0.6188, 0.25, 0.8681], ["Br", "2e", 0.8356, 0.25, 0.5234]], "relaxed_in": "r²SCAN+rVV10", "starting_structure": "a calculated one from the Alexandria database"}, "ground_state": {"method": "r²SCAN+rVV10", "program": "dft", "energy_above_hull_meV_per_atom": 46, "magnetic_order": "none"}, "notes_on_the_results": {"notes": ["Holes, whose edge lies at a point near k = (0.5, 0.14, −0.5): 4.68 mₑ along b, 9.37 at 5° from [101] and 78 at 6° from [10−1], with a harmonic mean of 9.00. Their density-of-states mass, with all bands and valleys, is 11.2 mₑ. At the edge's own wavevector, the next band lies 0.28 eV lower. Among the states within 0.1 eV of the edge, that vertical distance falls to about 0.10 eV."], "on_the_method": {"known_error": "We have no test on bands as narrow as its holes', whose masses depend strongly on the functional, and whose real carriers often hop as small polarons."}}, "run_times": {"this_property": ["r²SCAN+rVV10 single point with band energies, 5 runs (12 atoms, 24 k-points): from 8 s (bands at 44 k-points) to 27 s (bands at 320 k-points) on 16 vCPUs (Intel Xeon), summing to 89 s.", "BoltzTraP2, band interpolation and Boltzmann transport (12 atoms, 4 bands, 551 irreducible k-points): 4 s on 4 vCPUs (AMD EPYC).", "Together these used 24 vCPU-minutes."]}}